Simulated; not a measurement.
{"formula": "NdPdSn", "space_group": "P-62m", "property": "relaxed structure and formation energy", "method": {"name": "r²SCAN", "program": "our DFT code", "known_error": "On compounds of trivalent lanthanides with 4f in the core in our tests, it missed measured volumes by 1.5% and five formation enthalpies by 0.1 eV per atom on average. Its competing phases and elements may have used one too. Put on one zero, their energies agreed within 0.13 meV per atom in nine of ten, but about one magnetic run in fifty ended in another state."}, "notes": ["A learned potential took the relaxation's first steps, and DFT finished it. No distortion of lower symmetry was looked for, except any that an order of spins or orbitals brings, so the crystal may be unstable against one.", "The values with spin–orbit coupling rest on a further run, with no atom moved. All the others leave it out. The coupling's change in the states at the Fermi level is from a coarse mesh of k-points, which in our tests left it up to 0.06 per eV per atom off.", "The hull is built from a list of measured and predicted phases of these elements, in the same method. Most of those were relaxed by a learned potential and then loosely by DFT, which in a few left the potential's cell as it was.", "The states at the Fermi level are averaged over about 0.1 eV.", "A label such as Pd1 counts that element's sites, in the structure's order.", "Nd is calculated as trivalent, with its 4f electrons held in the core, so their moment and levels are left out. Its PAW file is pslibrary's, regenerated with an added f projector that was set by agreement with VASP.", "Holding 4f in the core leaves false steps in formation energy from one lanthanide to the next. The energy above the hull mostly cancels these steps. r²SCAN puts grey tin, the reference for Sn, about 0.1 eV per atom too far below white tin, the metal (against the real difference in Mehl et al., arXiv:2010.07168). So a metal's formation energy can be about 0.1 eV too high for each Sn atom, as our fit to measured intermetallics also finds, with a wide scatter. That changes its energy above the hull only where elemental Sn is a competing phase. A frozen 4f shell overstates the lanthanides' contraction. In our r²SCAN tests against measured cells, insulators' volumes were typically 2% too large with Pr or Nd and 1 to 2% too small with Dy to Tm, against 0.5% too large with Y, La or Lu.", "Its values with spin–orbit coupling are our DFT code's without it, plus the changes that VASP finds in r²SCAN, since our DFT code can't add it with our PAW files that hold 4f electrons in the core."], "structure": {"cell": {"a": 7.618, "c": 4.128}, "sites": [["Nd", "3f", 0.4117, 0, 0], ["Pd", "1a", 0, 0, 0], ["Pd", "2d", "1/3", "2/3", 0.5], ["Sn", "3g", 0.7491, 0, 0.5]], "relaxed_in": "r²SCAN", "before_relaxation": {"source": "a calculated one from the Materials Project", "space_group": "P-62m", "cell": {"a": 7.622, "c": 4.134}, "sites": [["Nd", "3f", 0.4114, 0, 0], ["Pd", "1a", 0, 0, 0], ["Pd", "2d", "1/3", "2/3", 0.5], ["Sn", "3g", 0.7489, 0, 0.5]]}}, "values": {"formation_energy_eV_per_atom": -0.966, "energy_above_hull_meV_per_atom": 0, "band_gap_eV": 0.0, "states_at_fermi_level_per_eV_per_atom": 0.32, "unenhanced_sommerfeld_coefficient_mJ_per_K2_per_mol_of_atoms": 0.75, "density_g_per_cm3": 8.87, "volume_Å3_per_atom": 23.05, "magnetic_order_without_4f_moments": "none", "formation_energy_with_spin_orbit_eV_per_atom": -0.962, "band_gap_with_spin_orbit_eV": 0.0, "states_at_fermi_level_with_spin_orbit_per_eV_per_atom": 0.32, "dimensions_of_bonding": 3, "is_polar": false, "nearest_neighbours_Å": {"Pd–Sn": 2.81, "Nd–Pd": 3.09}, "neighbours": {"Nd": "5 Pd (4 at 3.09 and 1 at 3.14 Å) and 6 Sn (2 at 3.30 and 4 at 3.43 Å)", "Pd1": "6 Sn at 2.81 Å and 3 Nd at 3.14 Å", "Pd2": "3 Sn at 2.90 Å and 6 Nd at 3.09 Å", "Sn": "4 Pd (2 at 2.81 and 2 at 2.90 Å), 6 Nd (2 at 3.30 and 4 at 3.43 Å) and 2 Sn at 3.31 Å"}, "shortest_distances_of_other_pairs_Å": {"Nd–Nd": 3.98}, "lowest_mixture_of_other_formulas": [{"formula": "NdPd2Sn", "space_group": "Pnma", "share_of_atoms": 0.533, "formation_energy_eV_per_atom": -0.869, "structure_is_by_analogy": true}, {"formula": "Nd3PdSn3", "space_group": "C2/m", "share_of_atoms": 0.467, "formation_energy_eV_per_atom": -0.92, "structure_is_from": "Alexandria"}], "energy_above_that_mixture_meV_per_atom": -73}, "notes_on_the_results": {"notes": ["The formation energy is relative to double hcp Nd, fcc Pd (ferromagnetic in r²SCAN, unlike the real metal; the moments lower it by about 10 meV per atom) and grey Sn.", "Another structure of this formula, one from the Materials Project in space group Pnma, lies 2 meV per atom below the crystal, which counts as a tie, and its volume is about 2% larger.", "The relaxed crystal is itself among the listed phases, one from the Materials Project, and the Materials Project or the COD lists a sample in its space group.", "No lower state came from starting with parallel spins."]}, "run_times": {"relaxation_and_ground_state": ["The learned potential PET-OMat, first guess at the structure, which DFT may not use (9 atoms): 8 s on 4 vCPUs (Intel Xeon).", "Our DFT code, r²SCAN single point, 5 runs (9 atoms): from 12 s (225 k-points, light settings) to 21 s (588 k-points) on 4 vCPUs (AMD EPYC), summing to 86 s.", "Our DFT code, r²SCAN relaxation (9 atoms, 225 k-points, 4 steps): 18 s on 4 vCPUs (AMD EPYC).", "Our DFT code, r²SCAN single point with band energies (9 atoms, 250 k-points, bands at 120 k-points): 14 s on 16 vCPUs (AMD EPYC)."]}}